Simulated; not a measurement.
{"formula": "UMnAsN", "space_group": "P4/nmm", "property": "orbital make-up of the electronic states", "method": {"name": "r²SCAN, with Löwdin's projections of the states", "program": "our DFT code", "known_error": "In our tests on 61 crystals, our DFT code and VASP agreed within 0.05 eV on a centre and 1 point on a share nine times in ten, but another choice of orbitals often changes a share by 10 to 60% of itself, and typically moves a centre by 0.1 eV, or by 0.3 for an early metal's d and 0.7 for a metal's p."}, "notes": ["Our DFT code projects the states on free atoms' orbitals, made orthogonal by Löwdin's method, and our own script averages over energy, so counts and shares are approximate.", "A shell's centre is the mean energy of the middle 80% of its filled states, over all its element's atoms, and its marks are the means around their 10% and 90% points. Its count includes its share of the bonds, so a formally empty shell has one too.", "What a shell has below the lowest energy that is counted, as in the 2s bands of N, O and F, is left out, so its count can be short.", "Energies are from the Fermi level, and states are counted down to −12 eV, or −17 for As 4s. A shell may have gaps between its marks, so its centre is a mean and needn't be a level. Weight in a distant band can pull a mark far out, and the centre too.", "In reality the 5f states of U are much changed by spin–orbit coupling and by correlation, which are left out, so their figures are only a rough guide.", "Densities of states are of both spins, and are converged to about 5%, except beside narrow peaks and in dips. Those at the Fermi level are averaged over about 0.1 eV, so beside a steep edge they take in its tail.", "The rest of the states lies in shells that aren't named, such as most elements' outer s, or in no orbital, as between the atoms. Most metals' empty p shells aren't projected on, so their neighbours' counts and shares take in part of that weight.", "The d shell of U is wide enough to take in part of the neighbours' states, so its weight in the filled states and at the Fermi level can be too high.", "The remaining notes are on the crystal's structure and ground state.", "A partly filled 5f shell has several states in r²SCAN, and a calculation can end in one that is up to 0.1 eV per atom above the lowest, with another gap and another ranking of the magnetic orders. In our tests, r²SCAN's volumes for metals with moments on uranium ran from 4% too small to 7% too large. In our tests against measurement, r²SCAN bound U₂N₃ too strongly, by 0.12 to 0.15 eV per atom, though it had UN's formation energy right.", "DFT can miss strong correlation in the 5f bands of uranium, so the real states at the Fermi level may be quite different.", "r²SCAN can give a metal moments that are too large, or that the real one lacks, and can choose the wrong order."], "caution": "The crystal's structure or ground state is in some doubt; see the notes after the results.", "structure": {"origin_choice": 2, "cell": {"a": 3.946, "c": 8.819}, "sites": [["U", "2c", 0.25, 0.25, 0.3717], ["Mn", "2a", 0.75, 0.25, 0], ["As", "2c", 0.25, 0.25, 0.8232], ["N", "2b", 0.75, 0.25, 0.5]], "relaxed_in": "r²SCAN", "starting_structure": "a guess, made by putting other elements into a known structure and scaling its cell"}, "values": {"filled_shells": {"U 6d": {"electrons_per_atom": 1.9, "centre_eV": -4.2, "lower_mark_eV": -7.1, "upper_mark_eV": -1.9}, "U 5f": {"electrons_per_atom": 2.8, "centre_eV": -1.17, "lower_mark_eV": -3.8, "upper_mark_eV": -0.1}, "Mn 3d": {"electrons_per_atom": 5.6, "centre_eV": -3.45, "lower_mark_eV": -4.9, "upper_mark_eV": -1.4}, "As 4s": {"electrons_per_atom": 1.6, "centre_eV": -11.61, "lower_mark_eV": -12.2, "upper_mark_eV": -8.1}, "As 4p": {"electrons_per_atom": 4.0, "centre_eV": -3.48, "lower_mark_eV": -5.5, "upper_mark_eV": -1.4}, "N 2p": {"electrons_per_atom": 3.7, "centre_eV": -3.77, "lower_mark_eV": -5.1, "upper_mark_eV": -2.4}}, "states_at_the_fermi_level_per_eV_per_atom": 0.46, "mean_states_per_eV_per_atom_in_ranges_from_the_fermi_level": {"−1.5 to 0 eV": 0.52, "−0.3 to 0 eV": 0.84, "0 to 0.3 eV": 0.37, "0 to 1.5 eV": 1.15}, "shares_at_the_fermi_level_percent": {"U 5f": 81, "Mn 3d": 8, "U 6d": 4, "As 4p": 4, "N 2p": 1, "the rest": 1}, "states_at_the_fermi_level_per_eV_per_atom_of_its_element": {"U 6d": 0.081, "U 5f": 1.47, "Mn 3d": 0.15, "As 4s": 0.005, "As 4p": 0.07, "N 2p": 0.02}}, "ground_state": {"method": "r²SCAN", "program": "our DFT code", "energy_above_hull_meV_per_atom": 0, "magnetic_order": "antiferromagnetic"}, "notes_on_the_results": {"notes": ["Within 1.5 eV of the Fermi level the density of states, per eV and atom and averaged over about 0.1 eV, is highest (2.25) at +1.35 eV. Within 1.5 eV of the Fermi level it is lowest (0.17) at −0.80 eV.", "The remaining notes are on the crystal's structure and ground state.", "The ground state's moments on uranium are the spins alone, without the orbital moments that spin–orbit coupling brings. The real moments on uranium, and their order, may be quite different, and in many such metals they vanish.", "In its magnetic order, a distortion strains the crystal by up to 0.6% and shifts atoms by up to 0.02 Å, which is averaged out in the structure that is given.", "Spin–orbit coupling takes the ground state's density of states at the Fermi level from 0.46 to 0.24 per eV per atom."]}, "run_times": {"this_property": ["Our DFT code, r²SCAN single point with density of states (16 atoms, 243 k-points, 1,156-point k-mesh for the density of states, spin-polarised): 2.8 min on 16 vCPUs (Intel Xeon)."]}}